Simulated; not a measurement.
{"formula": "Ba2Zn3Ga", "space_group": "Fmmm", "property": "electric field gradients and quadrupole couplings", "method": {"name": "r²SCAN", "program": "dft", "known_error": "In our tests on 74 crystals, 83 quadrupole couplings of various elements lay typically 10% from the measured ones, and within 25% four times in five, though small ones can be far off."}, "notes": ["The gradients are for atoms at rest. Vzz is the tensor's principal value of largest size. A coupling is the size of eQVzz/h, for the isotope's tabulated quadrupole moment Q (Stone, IAEA, INDC(NDS)-0833, 2021). A site's number counts its element's sites in the structure's order."], "caution": "Some of these results are doubtful; see the notes after them.", "structure": {"cell": {"a": 9.094, "b": 9.585, "c": 15.781}, "sites": [["Ba", "8f", 0.25, 0.25, 0.25], ["Ba", "8h", 0, 0.2335, 0], ["Zn", "8i", 0, 0, 0.1713], ["Zn", "16n", 0.2406, 0, 0.4161], ["Ga", "8i", 0, 0, 0.3358]], "relaxed_in": "r²SCAN", "starting_structure": "a calculated one from the Alexandria database"}, "values": {"sites": {"Ba1": {"Vzz_1e21_V_per_m2": -8.14, "asymmetry": 0.48, "isotope": "137Ba", "quadrupole_coupling_size_MHz": 46.5, "highest_NQR_line_MHz": 24.1}, "Ba2": {"Vzz_1e21_V_per_m2": -7.2, "asymmetry": 0.86, "isotope": "137Ba", "quadrupole_coupling_size_MHz": 41.1, "highest_NQR_line_MHz": 22.9}, "Zn1": {"Vzz_1e21_V_per_m2": 8.47, "asymmetry": 0.44, "isotope": "67Zn", "quadrupole_coupling_size_MHz": 25.0, "highest_NQR_line_MHz": 7.25}, "Zn2": {"Vzz_1e21_V_per_m2": 6.69, "asymmetry": 0.6, "isotope": "67Zn", "quadrupole_coupling_size_MHz": 19.7, "highest_NQR_line_MHz": 5.58}, "Ga": {"Vzz_1e21_V_per_m2": 1.37, "asymmetry": 0.85, "Vzz_axis": "along b", "isotope": "69Ga", "quadrupole_coupling_size_MHz": 5.65, "highest_NQR_line_MHz": 3.15}}}, "ground_state": {"method": "r²SCAN", "program": "dft", "energy_above_hull_meV_per_atom": 47, "magnetic_order": "none"}, "notes_on_the_results": {"notes": ["At Ga, a coarser mesh of k-points changes the gradient by 5%.", "By Löwdin's projections, Ga's p orbital along the axis of Vzz holds 0.98 electrons, and the two across it 1.01 each on average. These counts move charge from anions to cations, so they compare only between sites with like neighbours, and to about 0.03 electron. In our tests an imbalance of under 0.2 electron followed the gradient poorly.", "At Ba1, Ba2, Zn1 and Zn2, a coarser mesh of k-points may change the gradient by up to a quarter, or by 0.04 × 10²¹ V/m² where it is small.", "Where the asymmetry is near 1, Vzz's sign and axis say little.", "The remaining notes are on the crystal's structure and ground state.", "Another structure of this formula, one built by analogy with a form of Ca₂Zn₃Ga, in space group Cm, lies 17 meV per atom below the crystal."]}, "run_times": {"this_property": ["r²SCAN single point with electric field gradients, 2 runs (12 atoms): 13 s (256 k-points) and 20 s (576 k-points) on 16 vCPUs (AMD EPYC).", "r²SCAN single point (12 atoms, 256 k-points): 16 s on 16 vCPUs (AMD EPYC).", "Together these used 13 vCPU-minutes."]}}